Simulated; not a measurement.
{"formula": "La2Ag", "space_group": "P4/mmm", "property": "orbital make-up of the electronic states", "method": {"name": "r²SCAN, with Löwdin's projections of the states", "program": "our DFT code", "known_error": "In our tests on 61 crystals, our DFT code and VASP agreed within 0.05 eV on a centre and 1 point on a share nine times in ten, but another choice of orbitals often changes a share by 10 to 60% of itself, and typically moves a centre by 0.1 eV, or by 0.3 for an early metal's d and 0.7 for a metal's p."}, "notes": ["Our DFT code projects the states on free atoms' orbitals, made orthogonal by Löwdin's method, and our own script averages over energy, so counts and shares are approximate.", "A shell's centre is the mean energy of the middle 80% of its filled states, over all its element's atoms, and its marks are the means around their 10% and 90% points. Its count includes its share of the bonds, so a formally empty shell has one too.", "Energies are from the Fermi level, and states are counted down to −12 eV, or −17 for La 5d. A shell may have gaps between its marks, so its centre is a mean and needn't be a level. Weight in a distant band can pull a mark far out, and the centre too.", "Densities of states are of both spins, and are converged to about 5%, except beside narrow peaks and in dips. Those at the Fermi level are averaged over about 0.1 eV, so beside a steep edge they take in its tail.", "The rest of the states lies in shells that aren't named, such as most elements' outer s, or in no orbital, as between the atoms. Most metals' empty p shells aren't projected on, so their neighbours' counts and shares take in part of that weight.", "The d shell of La is wide enough to take in part of the neighbours' states, so its weight in the filled states and at the Fermi level can be too high.", "The f shell of La is empty in the free atom, so its count is mixed in from other states, and its weight in the filled states and at the Fermi level depends much on the projection."], "caution": "The crystal's structure or ground state is in some doubt; see the notes after the results.", "structure": {"cell": {"a": 3.811, "c": 12.77}, "sites": [["La", "1a", 0, 0, 0], ["La", "1d", 0.5, 0.5, 0.5], ["La", "2g", 0, 0, 0.297], ["Ag", "2h", 0.5, 0.5, 0.1502]], "relaxed_in": "r²SCAN", "starting_structure": "a calculated one from the Alexandria database"}, "values": {"filled_shells": {"La 5d": {"electrons_per_atom": 2.3, "centre_eV": -1.1, "lower_mark_eV": -3.7, "upper_mark_eV": -0.2}, "La 4f": {"electrons_per_atom": 0.1, "centre_eV": -0.9, "lower_mark_eV": -4.3, "upper_mark_eV": -0.1}, "Ag 4d": {"electrons_per_atom": 9.7, "centre_eV": -5.04, "lower_mark_eV": -5.3, "upper_mark_eV": -4.8}}, "states_at_the_fermi_level_per_eV_per_atom": 1.16, "mean_states_per_eV_per_atom_in_ranges_from_the_fermi_level": {"−1.5 to 0 eV": 1.01, "−0.3 to 0 eV": 1.18, "0 to 0.3 eV": 1.2, "0 to 1.5 eV": 1.38}, "shares_at_the_fermi_level_percent": {"La 5d": 76, "La 4f": 8, "Ag 4d": 2, "the rest": 14}, "states_at_the_fermi_level_per_eV_per_atom_of_its_element": {"La 5d": 1.32, "La 4f": 0.14, "Ag 4d": 0.067}}, "ground_state": {"method": "r²SCAN", "program": "our DFT code", "energy_above_hull_meV_per_atom": 16, "magnetic_order": "antiferromagnetic", "kind_of_order_is_decided_in_this_method": false}, "notes_on_the_results": {"notes": ["Within 1.5 eV of the Fermi level the density of states, per eV and atom and averaged over about 0.1 eV, is highest (2.59) at the upper end of that range. Within 1.5 eV of the Fermi level it is lowest (0.53) at the lower end of that range.", "The remaining notes are on the crystal's structure and ground state.", "The crystal lies 16 meV per atom above another structure of this formula, one built by analogy with a form of La₂Au, in space group Pnma.", "The magnetic order is undecided, since the lowest states are too close to rank with confidence. DFT often gives a metal weak moments that the real one lacks, so this one's may not be real."]}, "run_times": {"this_property": ["Our DFT code, r²SCAN single point with density of states, 3 runs (12 atoms, 867-point k-mesh for the density of states, spin-polarised): from 58 s (243 k-points) to 1.7 min (588 k-points) on 16 vCPUs (AMD EPYC), summing to 3.8 min."]}}